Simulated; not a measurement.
{"formula": "Ca3Co2Ga3", "space_group": "C2/m", "property": "magnetic ground state among collinear orders", "method": {"name": "r²SCAN", "program": "dft", "known_error": "On metals of V to Ni other than oxides and halides in our tests, it told rightly whether a magnet has a net moment or is an antiferromagnet in 82 of 96, made strong magnets' net moments 14% too large on average, and gave moments to 13 of 22 that have no magnetic order. Its competing phases and elements may have used any of our builds. Put on one zero, their energies agreed within 0.13 meV per atom in nine of ten, but about one magnetic run in fifty ended in another state."}, "notes": ["The moments are spins alone, and a site's is that within a sphere whose radius is about 0.4 of its atom's shortest bond.", "r²SCAN puts the magnetic metals Cr, Fe and Co too low in energy beside many of their compounds, so one that has been made can seem unstable, most of all where that element is among its competing phases.", "Plain r²SCAN's moments in the antiferromagnetic metals that we tested were about right where the measured ones are large, but 1 to 2 μB too high where those are about 2 μB or less. Plain r²SCAN also gives moments, small or large, to many metals that have no magnetic order."], "caution": "Some of these results are doubtful; see the notes after them.", "values": {"magnetic_order": "antiferromagnetic", "kind_of_order_is_decided_in_this_method": true, "net_moment_μB_per_formula_unit": 0.0, "site_moments_μB": {"Co": [1.37, -1.37]}, "list_of_orders": [{"order": "the ground state's order (spins opposed in none of the Co–Co pairs at 2.26 Å, all at 4.89 Å and none at 7.60 Å)", "energy_meV_per_magnetic_atom": -16.0}, {"order": "spins opposed in none of the Co–Co pairs at 2.26 Å, none at 4.89 Å and all at 7.60 Å", "energy_meV_per_magnetic_atom": -6.6}, {"order": "parallel spins", "energy_meV_per_magnetic_atom": 0}, {"order": "spins opposed in none of the Co–Co pairs at 2.26 Å, all at 4.89 Å and all at 7.60 Å", "energy_meV_per_magnetic_atom": 3.7}, {"order": "spins opposed in all of the Co–Co pairs at 2.26 Å, all at 4.89 Å and all at 7.60 Å (0.9 μB on Co)", "energy_meV_per_magnetic_atom": 146}]}, "structure": {"cell": {"a": 16.83, "b": 3.944, "c": 5.174, "beta": 97.92}, "sites": [["Ca", "2a", 0, 0, 0], ["Ca", "4i", 0.1552, 0, 0.5567], ["Co", "4i", 0.2227, 0, 0.0604], ["Ga", "2d", 0, 0.5, 0.5], ["Ga", "4i", 0.3588, 0, 0.9372]], "relaxed_in": "r²SCAN", "starting_structure": "a calculated one from the Alexandria database"}, "ground_state": {"method": "r²SCAN", "program": "dft", "energy_above_hull_meV_per_atom": 131}, "notes_on_the_results": {"notes": ["By their coarse meshes of k-points, the list's energies can be several meV off.", "Spins are parallel out to 3.94 Å, and opposed in all of the Co–Co pairs at 4.93 Å and in all at 5.17 Å.", "This is the lowest state found from 13 collinear starts. The list's distances and energies, per Co, are from rougher runs with fewer k-points, on the structure relaxed from parallel spins. With the two compared states relaxed and with the full k-points, this state lies 21 meV per Co below parallel spins. The list leaves out further states, from +71 up."]}}